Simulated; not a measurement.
{"formula": "Ti3Pd2Al3", "space_group": "Pmmm", "property": "electric field gradients and quadrupole couplings", "method": {"name": "r²SCAN", "program": "our DFT code", "known_error": "In our tests on 74 crystals, none a known magnet or with a U, 83 quadrupole couplings lay typically 10% from the measured ones, but small ones can be far off, and in four salts with nearly degenerate d orbitals Fe's Mössbauer splittings were mostly 1.6 to 3 times too large."}, "notes": ["The gradients are for atoms at rest. Vzz is the tensor's principal value of largest size. A coupling is the size of eQVzz/h, for the isotope's tabulated quadrupole moment Q (Stone, IAEA, INDC(NDS)-0833, 2021). A site's number counts its element's sites in the structure's order.", "The gradient at Pd is what is left of large parts that cancel. In our repeats of gradients over 0.3 × 10²¹ V/m² that passed our other checks, our DFT code's and VASP's sizes differed by over a quarter at 3 of 36 sites of Pd and 12 of 55 of Pt.", "The gradients are those of the magnetic state, whose order, uneven filling of the orbitals or slight distortion can give a site a gradient or an asymmetry that the structure's symmetry forbids. Where it makes a site's atoms differ, the largest is given. An NQR line leaves out the hyperfine field of that order, which would split it.", "The remaining notes are on the crystal's structure and ground state.", "r²SCAN can give a metal moments that are too large, or that the real one lacks, and can choose the wrong order."], "caution": "Some of these results are doubtful; see the notes after them.", "structure": {"cell": {"a": 4.052, "b": 4.097, "c": 7.446}, "sites": [["Ti", "1a", 0, 0, 0], ["Ti", "2s", 0.5, 0, 0.2469], ["Pd", "2r", 0, 0.5, 0.2598], ["Al", "1c", 0, 0, 0.5], ["Al", "1f", 0.5, 0.5, 0], ["Al", "1h", 0.5, 0.5, 0.5]], "relaxed_in": "r²SCAN", "starting_structure": "a calculated one from the Alexandria database"}, "values": {"sites": {"Ti1": {"Vzz_1e21_V_per_m2": -0.55, "asymmetry": 0.67, "isotope": "49Ti", "quadrupole_coupling_size_MHz": 3.29, "highest_NQR_line_MHz": 0.672}, "Ti2": {"Vzz_1e21_V_per_m2": 0.75, "asymmetry": 0.7, "isotope": "49Ti", "quadrupole_coupling_size_MHz": 4.46, "highest_NQR_line_MHz": 0.905}, "Pd": {"Vzz_1e21_V_per_m2": 5.73, "asymmetry": 0.32, "isotope": "105Pd", "quadrupole_coupling_size_MHz": 91.5, "highest_NQR_line_MHz": 26.9}, "Al1": {"Vzz_1e21_V_per_m2": 1.22, "asymmetry": 0.79, "Vzz_axis": "along b", "isotope": "27Al", "quadrupole_coupling_size_MHz": 4.33, "highest_NQR_line_MHz": 1.19}, "Al2": {"Vzz_1e21_V_per_m2": -2.5, "asymmetry": 0.13, "Vzz_axis": "along b", "isotope": "27Al", "quadrupole_coupling_size_MHz": 8.86, "highest_NQR_line_MHz": 2.65}, "Al3": {"Vzz_1e21_V_per_m2": 1.05, "asymmetry": 0.47, "Vzz_axis": "along a", "isotope": "27Al", "quadrupole_coupling_size_MHz": 3.71, "highest_NQR_line_MHz": 1.07}}}, "ground_state": {"method": "r²SCAN", "program": "our DFT code", "energy_above_hull_meV_per_atom": 37, "magnetic_order": "antiferromagnetic"}, "notes_on_the_results": {"notes": ["By Löwdin's projections, Al1's p orbital along the axis of Vzz holds 0.75 electrons, and the two across it 0.89 each on average; Al2's p orbital along the axis of Vzz holds 0.95 electrons, and the two across it 0.83 each on average; Al3's p orbital along the axis of Vzz holds 0.74 electrons, and the two across it 0.83 each on average. These counts move charge from anions to cations, so they compare only between sites with like neighbours, and to about 0.03 electron. In our tests an imbalance of under 0.2 electron followed the gradient poorly.", "At Ti1, Ti2 and Pd, a coarser mesh of k-points may change the gradient by up to a quarter, or by 0.04 × 10²¹ V/m² where it is small."]}, "run_times": {"this_property": ["Our DFT code, r²SCAN single point with electric field gradients, 2 runs (16 atoms, spin-polarised): 55 s (400 k-points) and 2.4 min (792 k-points) on 16 vCPUs (Intel Xeon).", "Our DFT code, r²SCAN single point (16 atoms, 396 k-points, spin-polarised): 93 s on 16 vCPUs (Intel Xeon).", "Together these used 77 vCPU-minutes."]}}